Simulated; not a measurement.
{"formula": "Sb2Se3", "space_group": "C2/m", "property": "surface energy and band edges", "of": {"face": "(2 0 1)", "termination": "Se, with Se at 0.77 Å, Sb at 1.72 Å, Sb at 2.55 Å and Se at 3.72 Å beneath it as cut"}, "method": {"name": "r²SCAN+rVV10 on a slab, with HSE06 for the band edges that are marked so", "program": "dft", "known_error": "In our tests on ten faces, ionisation energies were on average 0.4 eV off in HSE06 and 0.8 in r²SCAN, and up to 1.1 and 1.7 too low (MgO), and seven faces' affinities 0.3 and 0.4 eV off on average, and up to 0.9 and 1.2; the surface energy is untested."}, "notes": ["Layers, chains or molecules can stay where the learned potential left them, with forces under the limit, so the outer atoms' moves are unsure.", "The cut isn't flat, but goes round some atoms.", "The cut breaks 3.9 Sb–Se (2.82 Å) bonds per nm², for the two new faces together.", "The slab is bare and stoichiometric. A learned potential (PET-OMat) chose its cut and starting positions, from which r²SCAN+rVV10 relaxed it, with its middle held. A reconstruction may have been missed.", "The values leave out spin–orbit coupling.", "The remaining notes are on the crystal's structure and ground state.", "Without spin–orbit coupling, a narrow gap in r²SCAN+rVV10 of a compound of Sb, Te, Hg or Tl can be too wide as well as too narrow."], "caution": "The crystal's structure or ground state is in some doubt; see the notes after the results.", "structure": {"cell": {"a": 14.096, "b": 4, "c": 9.913, "beta": 96.68}, "sites": [["Sb", "4i", 0.1142, 0, 0.4524], ["Sb", "4i", 0.3044, 0, 0.8632], ["Se", "4i", 0.1245, 0, 0.9616], ["Se", "4i", 0.2761, 0, 0.3452], ["Se", "4i", 0.4689, 0, 0.7088]], "relaxed_in": "r²SCAN+rVV10", "starting_structure": "a guess, made by putting other elements into another crystal's structure, and relaxing or resizing it with learned potentials", "slab": {"atoms": 40, "thickness_A": 21.7, "surface_cell": {"a": 4.0, "b": 12.97, "gamma": 98.9}}}, "values": {"surface_energy_J_per_m2": 0.31, "ionisation_energy_eV": 5.37, "electron_affinity_eV": 4.77, "ionisation_energy_hse06_eV": 5.52, "electron_affinity_hse06_eV": 4.69, "gap_at_face_eV": 0.6, "tensile_surface_stress_averaged_over_directions_N_per_m": 0.3, "outer_atoms_move_out_from_slab_middle_A": {"Se": 0.08}}, "measured": ["Measured on Sb2Se3 (Pnma): electron affinity 4.15 eV.", "Measured on Sb2Se3 (orthorhombic, Pbnm setting, Pnma): ionisation energy 5.13 eV ((100) face, XPS valence band edge and secondary electron cut-off)."], "ground_state": {"method": "r²SCAN+rVV10", "program": "dft", "energy_above_hull_meV_per_atom": 16, "magnetic_order": "none"}, "notes_on_the_results": {"notes": ["Another cut of this face gives 0.26 J/m².", "The remaining notes are on the crystal's structure and ground state.", "The crystal lies 16 meV per atom above another structure of this formula, a measured one (COD 1537807) in space group Pnma, whose strongest bonds, judged by their lengths, form chains."]}, "run_times": {"this_property": ["The learned potential PET-OMat, first guess at the structure, which DFT may not use (10 atoms): 9 s on 4 vCPUs (AMD EPYC).", "The learned potential PET-OMat, screening and relaxations of candidate slabs, 3 runs (at most 128 atoms): from 58 s (1 face) to 3.7 min (16 faces) on 16 vCPUs (AMD EPYC), summing to 6.0 min.", "r²SCAN+rVV10 relaxation in a fixed cell, 10 runs (cell with vacuum): from 22 s (30 atoms, 18 k-points, 5 steps) to 1.7 min (40 atoms, 12 k-points, 14 steps) on 16 vCPUs (AMD EPYC), summing to 8.5 min.", "r²SCAN+rVV10 single point, 16 runs: from 7 s (10 atoms, 144 k-points) to 41 s (40 atoms, 24 k-points, cell with vacuum) on 16 vCPUs (AMD EPYC), summing to 5.5 min.", "r²SCAN+rVV10 single point, 2 runs: 21 s (20 atoms, 10 k-points, cell with vacuum) and 22 s (10 atoms, 120 k-points) on 4 vCPUs (AMD EPYC).", "r²SCAN+rVV10 single point with band energies, 5 runs (24 k-points, cell with vacuum): from 37 s (30 atoms, bands at 21 k-points) to 87 s (40 atoms, bands at 26 k-points) on 16 vCPUs (AMD EPYC), summing to 5.3 min.", "r²SCAN+rVV10 single point with band energies, 2 runs (10 atoms, bands at 1 k-point): 12 s (60 k-points) and 14 s (80 k-points) on 4 vCPUs (AMD EPYC).", "HSE06 single point with band energies (10 atoms, 60 k-points, bands at 7 k-points): 35 s on 16 vCPUs (AMD EPYC).", "HSE06 single point, 5 runs (10 k-points, cell with vacuum): from 5.5 min (20 atoms) to 2.7 h (30 atoms) on 16 vCPUs (AMD EPYC), summing to 4.6 h.", "Together these used 81 vCPU-hours.", "These runs were for 5 cuts of its faces together."]}}